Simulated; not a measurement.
{"formula": "Nb12WO33", "space_group": "C2", "property": "surface energy and band edges", "of": {"face": "(1 1 0)", "terminations": ["O, with half a plane of O at 0.58 Å and O at 0.68 Å beneath it as cut", "half a plane of O, with 2 O at 0.28 Å and Nb at 0.60 Å beneath it as cut"]}, "method": {"name": "r²SCAN on a slab", "program": "dft"}, "notes": ["The cut isn't flat, but goes round some atoms.", "The cut breaks 7.6 Nb–O (1.97 to 2.17 Å) bonds per nm², for the two new faces together.", "The slab's two sides differ, so its energy and stress are their means, and any pair of numbers is in the order of the terminations.", "The slab is bare and stoichiometric. A learned potential (PET-OMat) chose its cut.", "The values leave out spin–orbit coupling.", "The remaining notes are on the crystal's structure and ground state.", "The gap in r²SCAN is typically 20 to 30% too narrow, by our tests."], "caution": "Some of these results are doubtful; see the notes after them.", "structure": {"cell": {"a": 22.432, "b": 3.822, "c": 17.837, "beta": 123.4}, "sites": [["Nb", "4c", 0.035, 0.0085, 0.2867], ["Nb", "4c", 0.0828, -0.0323, 0.619], ["Nb", "4c", 0.1311, 0.5122, 0.2324], ["Nb", "4c", 0.1333, 0.9962, 0.9543], ["Nb", "4c", 0.2011, 0.0061, 0.5262], ["Nb", "4c", 0.248, 0.5003, 0.1375], ["W", "2a", 0, 0.2537, 0], ["O", "2b", 0, -0.0071, 0.5], ["O", "4c", 0.0241, 0.0035, 0.6735], ["O", "4c", 0.0338, 0.5079, 0.0986], ["O", "4c", 0.0496, 0.0037, 0.8442], ["O", "4c", 0.0496, 0.5077, 0.2708], ["O", "4c", 0.072, 1.0018, 0.0137], ["O", "4c", 0.0903, 0.494, 0.6313], ["O", "4c", 0.1055, 0.0087, 0.2316], ["O", "4c", 0.1223, 0.007, 0.4038], ["O", "4c", 0.1479, 0.0019, 0.5749], ["O", "4c", 0.1494, 0.5006, 0.9908], ["O", "4c", 0.1748, -0.0022, 0.7504], ["O", "4c", 0.1793, 0.5054, 0.1763], ["O", "4c", 0.1969, 0.0029, 0.9189], ["O", "4c", 0.2067, 0.5074, 0.349], ["O", "4c", 0.2218, 0.5063, 0.5195], ["O", "4c", 0.2243, 1.0013, 0.1029]], "relaxed_in": "r²SCAN", "starting_structure": "a calculated one from the Materials Project", "slab": {"atoms": 230, "thickness_A": 18.7, "surface_cell": {"a": 11.38, "b": 15.08, "gamma": 96.5}}}, "values": {"mean_surface_energy_J_per_m2": null, "ionisation_energy_eV": null, "electron_affinity_eV": null}, "ground_state": {"method": "r²SCAN", "program": "dft", "energy_above_hull_meV_per_atom": 0, "magnetic_order": "none"}, "notes_on_the_results": {"notes": ["As cut, the slab has an electric field inside, from a polar cut or from charge that passes between its sides, and it wasn't relaxed. Another termination of this face needn't have one. Such a field tilts a slab's levels, and makes its energy depend on its thickness. So its figures are unreliable, and none is given as a value."], "on_the_method": {"known_error": "None applies, since it gives no value."}}, "run_times": {"this_property": ["The learned potential PET-OMat, first guess at the structure, which DFT may not use (46 atoms): 10 s on 4 vCPUs (Intel Xeon).", "The learned potential PET-OMat, screening and relaxations of candidate slabs, 6 runs: from 20 s (at most 128 atoms) to 13 min (at most 200 atoms, 7 faces) on 16 vCPUs, summing to 48 min.", "r²SCAN relaxation in a fixed cell, 4 runs (cell with vacuum): from 99 s (92 atoms, 5 k-points, 11 steps) to 13 min (184 atoms, 6 k-points, 21 steps) on 16 vCPUs (AMD EPYC), summing to 19 min.", "r²SCAN single point, 23 runs: from 24 s (46 atoms, 28 k-points) to 7.9 min (92 atoms, 200 k-points) on 16 vCPUs (AMD EPYC), summing to 68 min.", "r²SCAN single point, 3 runs (cell with vacuum): from 7.5 min (184 atoms, 40 k-points) to 10 min (230 atoms, 20 k-points) on 32 vCPUs (AMD EPYC), summing to 27 min.", "r²SCAN single point with band energies, 4 runs: from 19 s (46 atoms, 24 k-points, bands at 1 k-point) to 10 min (184 atoms, 16 k-points, bands at 15 k-points, cell with vacuum) on 16 vCPUs (AMD EPYC), summing to 16 min.", "HSE06 single point with band energies (46 atoms, 24 k-points, bands at 2 k-points): 92 s on 32 vCPUs (AMD EPYC).", "HSE06 single point (92 atoms, 4 k-points, cell with vacuum): 96 min on 32 vCPUs (AMD EPYC).", "HSE06 single point (92 atoms, 5 k-points, cell with vacuum): 2.9 h on 16 vCPUs (AMD EPYC).", "Together these used 154 vCPU-hours.", "These runs were for 7 cuts of its faces together."]}}